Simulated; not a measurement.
{"material": "amorphous Al₀.₅Si₀.₅O₁.₀₇N₀.₄₆ on GaN", "family": "amorphous insulators on GaN and silicon carbide", "design": {"channel": "GaN", "host": "Al", "guest": "Si", "share": 0.5, "nitrogen": 0.3}, "what": "one periodic stack of amorphous Al₀.₅Si₀.₅O₁.₀₇N₀.₄₆ and GaN(0001), with two interfaces", "formula": "Al26Ga120H18N146O61Si26", "method": "Quenched from the melt with the learned potential PET-MAD, and partly relaxed in r²SCAN with the channel's inner planes held. The barriers use this stack's line-up, HSE06 edges for the channel, and dielectric-dependent PBE0 edges for the vibrating glass. The channel is two mirrored halves, whose backs are capped with hydrogen and face each other across a gap.", "check_against_measurements": {"summary": "Barriers for holes were compared with 18 photoemission values from three groups, mostly of simple oxides on GaN. A change of insulator within one group's values was 0.63 eV off, against 1.03 eV for predicting no change, but among the metal oxides alone it was hardly better than predicting no change. Barriers for electrons failed the same check (1.6 eV off, no better than no change), and oxynitrides, the interface's own dipole and the other properties are unchecked.", "properties": {"barrier for holes": {"bar": "missed, with an error in a change of 0.63 eV, where 0.5 was allowed and predicting no change gives 1.03", "least_change_taken_as_resolved": "0.65 eV"}}, "failed": {"barrier for electrons": "an error in a change of 1.63 eV, against a bar of 0.50 and 1.60 for predicting no change"}}, "known_limit": "Against 12 measured cases on GaN and SiC, ten of this method's conduction edges were within about 0.8 eV, as often high as low. MgO's was about 3 eV too low, and that of an oxide of Al and Ti 1.5 eV too high. So a change in the barrier for electrons between insulators was no better than predicting none.", "caveats": ["By our own rule, a cell is partly crystallised if its cations' strongest Bragg peak is over half a perfect crystal's. Glassy ones have 0.15 to 0.4 of it, and some lie between.", "The hybrid's gaps of these glasses can miss those of real films by about 2 eV either way. Silica's is 9.9 eV against a measured 8.9 (Afanas'ev and Stesmans, 2000), and MgO's barriers on GaN are 2.3 eV for holes and 0.1 for electrons, against a measured 1.2 and 2.8 (Supardan and colleagues, 2019)."], "against_photoemission": "This very pair wasn't compared. In the check's Al₂O₃ on GaN, the insulator's conduction edge over the channel's valence edge is 0.13 eV above the median of 3 series of measurements (whose values span 0.8 eV), and the barrier for holes is within 0.1 eV of the median of 2 series of measurements (whose values span 0.8 eV). In the check's Al₀.₆₄Ti₀.₃₆O₁.₆₈ on GaN, the insulator's conduction edge over the channel's valence edge is 1.55 eV above one group's measured value, and the barrier for holes is 0.66 eV above one group's measured value. In the check's SiO₂ on GaN, the barrier for holes is within 0.1 eV of the median of 2 series of measurements (whose values span 1.2 eV). Nitrogen moves the valence edge, and this design may miss by another amount.", "quench_ps": 13.8, "partly_crystallised": false, "strongest_bragg_peak_of_the_cations": 0.365, "barriers_ev": {"electrons": 2.731, "holes": 0.531}, "r2scan_gap_at_one_k_point_ev": 0.055, "largest_force_left_ev_angstrom": 0.086, "structure_from_learned_potential": {"lattice_angstrom": [[9.567, 5.524, 0.0], [-9.567, 5.524, 0.0], [0.0, 0.0, 47.542]], "sites_fractional": [["Ga", 0.0143, 0.5125, 0.5883], ["Ga", 0.1836, 0.8502, 0.5888], ["Ga", 0.0128, 0.0069, 0.5883], ["Ga", 0.1836, 0.3341, 0.5943], ["Ga", 0.3366, 0.674, 0.5934], ["Ga", 0.3528, 0.1793, 0.5896], ["Ga", 0.5023, 0.506, 0.5912], ["Ga", 0.6725, 0.8346, 0.591], ["Ga", 0.512, 0.0077, 0.5901], ["Ga", 0.6739, 0.3507, 0.5914], ["Ga", 0.8501, 0.6754, 0.5887], ["Ga", 0.8408, 0.1749, 0.584], ["N", 0.1782, 0.6784, 0.576], ["N", 0.3491, 0.0092, 0.5751], ["N", 0.179, 0.1716, 0.5761], ["N", 0.3366, 0.5076, 0.5786], ["N", 0.5073, 0.8367, 0.5776], ["N", 0.5115, 0.3494, 0.5756], ["N", 0.677, 0.6708, 0.578], ["N", 0.8393, 0.0046, 0.5782], ["N", 0.675, 0.1794, 0.5776], ["N", 0.8452, 0.5062, 0.5762], ["N", 0.0118, 0.8412, 0.5756], ["N", 0.0136, 0.3398, 0.5795], ["Ga", 0.1696, 0.6692, 0.5352], ["Ga", 0.3349, 0.0011, 0.5348], ["Ga", 0.1692, 0.1682, 0.5355], ["Ga", 0.3337, 0.5013, 0.5366], ["Ga", 0.4997, 0.8327, 0.5361], ["Ga", 0.5011, 0.3354, 0.5352], ["Ga", 0.6671, 0.666, 0.5359], ["Ga", 0.8334, 0.9984, 0.5349], ["Ga", 0.6653, 0.1681, 0.5351], ["Ga", 0.834, 0.5002, 0.5351], ["Ga", 0.0017, 0.8339, 0.5347], ["Ga", 0.0044, 0.336, 0.5353], ["N", 0.0, 0.5, 0.5221], ["N", 0.1667, 0.8333, 0.5221], ["N", 0.0, 0.0, 0.5221], ["N", 0.1667, 0.3333, 0.5221], ["N", 0.3333, 0.6667, 0.5221], ["N", 0.3333, 0.1667, 0.5221], ["N", 0.5, 0.5, 0.5221], ["N", 0.6667, 0.8333, 0.5221], ["N", 0.5, 0.0, 0.5221], ["N", 0.6667, 0.3333, 0.5221], ["N", 0.8333, 0.6667, 0.5221], ["N", 0.8333, 0.1667, 0.5221], ["Ga", 0.0, 0.5, 0.4809], ["Ga", 0.1667, 0.8333, 0.4809], ["Ga", 0.0, 0.0, 0.4809], ["Ga", 0.1667, 0.3333, 0.4809], ["Ga", 0.3333, 0.6667, 0.4809], ["Ga", 0.3333, 0.1667, 0.4809], ["Ga", 0.5, 0.5, 0.4809], ["Ga", 0.6667, 0.8333, 0.4809], ["Ga", 0.5, 0.0, 0.4809], ["Ga", 0.6667, 0.3333, 0.4809], ["Ga", 0.8333, 0.6667, 0.4809], ["Ga", 0.8333, 0.1667, 0.4809], ["N", 0.1667, 0.6667, 0.4674], ["N", 0.3333, 1.0, 0.4674], ["N", 0.1667, 0.1667, 0.4674], ["N", 0.3333, 0.5, 0.4674], ["N", 0.5, 0.8333, 0.4674], ["N", 0.5, 0.3333, 0.4674], ["N", 0.6667, 0.6667, 0.4674], ["N", 0.8333, 1.0, 0.4674], ["N", 0.6667, 0.1667, 0.4674], ["N", 0.8333, 0.5, 0.4674], ["N", 0.0, 0.8333, 0.4674], ["N", 1.0, 0.3333, 0.4674], ["Ga", 0.1667, 0.6667, 0.4263], ["Ga", 0.3333, 1.0, 0.4263], ["Ga", 0.1667, 0.1667, 0.4263], ["Ga", 0.3333, 0.5, 0.4263], ["Ga", 0.5, 0.8333, 0.4263], ["Ga", 0.5, 0.3333, 0.4263], ["Ga", 0.6667, 0.6667, 0.4263], ["Ga", 0.8333, 1.0, 0.4263], ["Ga", 0.6667, 0.1667, 0.4263], ["Ga", 0.8333, 0.5, 0.4263], ["Ga", 0.0, 0.8333, 0.4263], ["Ga", 1.0, 0.3333, 0.4263], ["N", 0.0, 0.5, 0.4128], ["N", 0.1667, 0.8333, 0.4128], ["N", 0.0, 0.0, 0.4128], ["N", 0.1667, 0.3333, 0.4128], ["N", 0.3333, 0.6667, 0.4128], ["N", 0.3333, 0.1667, 0.4128], ["N", 0.5, 0.5, 0.4128], ["N", 0.6667, 0.8333, 0.4128], ["N", 0.5, 0.0, 0.4128], ["N", 0.6667, 0.3333, 0.4128], ["N", 0.8333, 0.6667, 0.4128], ["N", 0.8333, 0.1667, 0.4128], ["Ga", 0.0, 0.5, 0.3716], ["Ga", 0.1667, 0.8333, 0.3716], ["Ga", 0.0, 0.0, 0.3716], ["Ga", 0.1667, 0.3333, 0.3716], ["Ga", 0.3333, 0.6667, 0.3716], ["Ga", 0.3333, 0.1667, 0.3716], ["Ga", 0.5, 0.5, 0.3716], ["Ga", 0.6667, 0.8333, 0.3716], ["Ga", 0.5, 0.0, 0.3716], ["Ga", 0.6667, 0.3333, 0.3716], ["Ga", 0.8333, 0.6667, 0.3716], ["Ga", 0.8333, 0.1667, 0.3716], ["N", 0.1667, 0.6667, 0.3582], ["N", 0.3333, 1.0, 0.3582], ["N", 0.1667, 0.1667, 0.3582], ["N", 0.3333, 0.5, 0.3582], ["N", 0.5, 0.8333, 0.3582], ["N", 0.5, 0.3333, 0.3582], ["N", 0.6667, 0.6667, 0.3582], ["N", 0.8333, 1.0, 0.3582], ["N", 0.6667, 0.1667, 0.3582], ["N", 0.8333, 0.5, 0.3582], ["N", 0.0, 0.8333, 0.3582], ["N", 1.0, 0.3333, 0.3582], ["H", 0.3333, 1.0, 0.3367], ["H", 0.1667, 0.1667, 0.3367], ["H", 0.3333, 0.5, 0.3367], ["H", 0.5, 0.8333, 0.3367], ["H", 0.6667, 0.6667, 0.3367], ["H", 0.6667, 0.1667, 0.3367], ["H", 0.8333, 0.5, 0.3367], ["H", 0.0, 0.8333, 0.3367], ["H", 1.0, 0.3333, 0.3367], ["Ga", 0.0025, 0.4972, 0.0037], ["Ga", 0.167, 0.826, 0.9997], ["Ga", 0.9959, 0.9857, 0.0001], ["Ga", 0.1617, 0.3233, 0.0034], ["Ga", 0.3332, 0.6622, 0.0024], ["Ga", 0.3303, 0.1574, 0.9991], ["Ga", 0.4962, 0.4868, 0.9994], ["Ga", 0.6619, 0.825, 0.0028], ["Ga", 0.4975, 0.9942, 1.0], ["Ga", 0.661, 0.3244, 0.9984], ["Ga", 0.8283, 0.6601, 0.0004], ["Ga", 0.8298, 0.1654, 0.002], ["N", 0.1663, 0.6627, 0.0152], ["N", 0.3309, 0.9933, 0.0131], ["N", 0.162, 0.1553, 0.0132], ["N", 0.332, 0.4913, 0.0126], ["N", 0.5, 0.8306, 0.015], ["N", 0.4961, 0.3238, 0.0131], ["N", 0.6613, 0.6566, 0.0133], ["N", 0.8324, 0.9956, 0.0115], ["N", 0.6624, 0.1616, 0.0135], ["N", 0.8296, 0.4927, 0.0113], ["N", 0.997, 0.8227, 0.0134], ["N", 0.9981, 0.3284, 0.0152], ["Ga", 0.1672, 0.6674, 0.0558], ["Ga", 0.3332, 0.9993, 0.0546], ["Ga", 0.1668, 0.1645, 0.055], ["Ga", 0.3341, 0.4994, 0.055], ["Ga", 0.4999, 0.8339, 0.0557], ["Ga", 0.4995, 0.3319, 0.0546], ["Ga", 0.6658, 0.6648, 0.0551], ["Ga", 0.8339, 0.9998, 0.0548], ["Ga", 0.6653, 0.1661, 0.0549], ["Ga", 0.832, 0.4987, 0.0546], ["Ga", 0.0003, 0.832, 0.0549], ["Ga", 0.9998, 0.3328, 0.0562], ["N", 0.0, 0.5, 0.0681], ["N", 0.1667, 0.8333, 0.0681], ["N", 0.0, 0.0, 0.0681], ["N", 0.1667, 0.3333, 0.0681], ["N", 0.3333, 0.6667, 0.0681], ["N", 0.3333, 0.1667, 0.0681], ["N", 0.5, 0.5, 0.0681], ["N", 0.6667, 0.8333, 0.0681], ["N", 0.5, 0.0, 0.0681], ["N", 0.6667, 0.3333, 0.0681], ["N", 0.8333, 0.6667, 0.0681], ["N", 0.8333, 0.1667, 0.0681], ["Ga", 0.0, 0.5, 0.1093], ["Ga", 0.1667, 0.8333, 0.1093], ["Ga", 0.0, 0.0, 0.1093], ["Ga", 0.1667, 0.3333, 0.1093], ["Ga", 0.3333, 0.6667, 0.1093], ["Ga", 0.3333, 0.1667, 0.1093], ["Ga", 0.5, 0.5, 0.1093], ["Ga", 0.6667, 0.8333, 0.1093], ["Ga", 0.5, 0.0, 0.1093], ["Ga", 0.6667, 0.3333, 0.1093], ["Ga", 0.8333, 0.6667, 0.1093], ["Ga", 0.8333, 0.1667, 0.1093], ["N", 0.1667, 0.6667, 0.1227], ["N", 0.3333, 1.0, 0.1227], ["N", 0.1667, 0.1667, 0.1227], ["N", 0.3333, 0.5, 0.1227], ["N", 0.5, 0.8333, 0.1227], ["N", 0.5, 0.3333, 0.1227], ["N", 0.6667, 0.6667, 0.1227], ["N", 0.8333, 1.0, 0.1227], ["N", 0.6667, 0.1667, 0.1227], ["N", 0.8333, 0.5, 0.1227], ["N", 0.0, 0.8333, 0.1227], ["N", 1.0, 0.3333, 0.1227], ["Ga", 0.1667, 0.6667, 0.1639], ["Ga", 0.3333, 1.0, 0.1639], ["Ga", 0.1667, 0.1667, 0.1639], ["Ga", 0.3333, 0.5, 0.1639], ["Ga", 0.5, 0.8333, 0.1639], ["Ga", 0.5, 0.3333, 0.1639], ["Ga", 0.6667, 0.6667, 0.1639], ["Ga", 0.8333, 1.0, 0.1639], ["Ga", 0.6667, 0.1667, 0.1639], ["Ga", 0.8333, 0.5, 0.1639], ["Ga", 0.0, 0.8333, 0.1639], ["Ga", 1.0, 0.3333, 0.1639], ["N", 0.0, 0.5, 0.1773], ["N", 0.1667, 0.8333, 0.1773], ["N", 0.0, 0.0, 0.1773], ["N", 0.1667, 0.3333, 0.1773], ["N", 0.3333, 0.6667, 0.1773], ["N", 0.3333, 0.1667, 0.1773], ["N", 0.5, 0.5, 0.1773], ["N", 0.6667, 0.8333, 0.1773], ["N", 0.5, 0.0, 0.1773], ["N", 0.6667, 0.3333, 0.1773], ["N", 0.8333, 0.6667, 0.1773], ["N", 0.8333, 0.1667, 0.1773], ["Ga", 0.0, 0.5, 0.2185], ["Ga", 0.1667, 0.8333, 0.2185], ["Ga", 0.0, 0.0, 0.2185], ["Ga", 0.1667, 0.3333, 0.2185], ["Ga", 0.3333, 0.6667, 0.2185], ["Ga", 0.3333, 0.1667, 0.2185], ["Ga", 0.5, 0.5, 0.2185], ["Ga", 0.6667, 0.8333, 0.2185], ["Ga", 0.5, 0.0, 0.2185], ["Ga", 0.6667, 0.3333, 0.2185], ["Ga", 0.8333, 0.6667, 0.2185], ["Ga", 0.8333, 0.1667, 0.2185], ["N", 0.1667, 0.6667, 0.232], ["N", 0.3333, 1.0, 0.232], ["N", 0.1667, 0.1667, 0.232], ["N", 0.3333, 0.5, 0.232], ["N", 0.5, 0.8333, 0.232], ["N", 0.5, 0.3333, 0.232], ["N", 0.6667, 0.6667, 0.232], ["N", 0.8333, 1.0, 0.232], ["N", 0.6667, 0.1667, 0.232], ["N", 0.8333, 0.5, 0.232], ["N", 0.0, 0.8333, 0.232], ["N", 1.0, 0.3333, 0.232], ["H", 0.3333, 1.0, 0.2534], ["H", 0.1667, 0.1667, 0.2534], ["H", 0.3333, 0.5, 0.2534], ["H", 0.5, 0.8333, 0.2534], ["H", 0.6667, 0.6667, 0.2534], ["H", 0.6667, 0.1667, 0.2534], ["H", 0.8333, 0.5, 0.2534], ["H", 0.0, 0.8333, 0.2534], ["H", 1.0, 0.3333, 0.2534], ["Si", 0.238, 0.2534, 0.8919], ["Al", 0.0372, 0.8577, 0.65], ["O", 0.8119, 0.3133, 0.7231], ["Si", 0.6802, 0.9808, 0.7012], ["N", 0.1492, 0.6141, 0.7206], ["N", 0.5056, 0.2669, 0.7912], ["Al", 0.4773, 0.3436, 0.712], ["Si", 0.6062, 0.0945, 0.6533], ["N", 0.1049, 0.1971, 0.7746], ["O", 0.6189, 0.7859, 0.9631], ["N", 0.9042, 0.4102, 0.8696], ["N", 0.1501, 0.8664, 0.7237], ["O", 0.2953, 0.4717, 0.6841], ["Si", 0.8383, 0.3284, 0.6902], ["Al", 0.1431, 0.137, 0.949], ["O", 0.0573, 0.4972, 0.9636], ["Al", 0.6842, 0.6457, 0.6403], ["Si", 0.1874, 0.6616, 0.9484], ["N", 0.3152, 0.1524, 0.9582], ["O", 0.4924, 0.1528, 0.92], ["O", 0.4506, 0.0468, 0.6668], ["Al", 0.6478, 0.6466, 0.9466], ["Si", 0.7267, 0.3405, 0.8597], ["O", 0.6825, 0.2414, 0.6374], ["N", 0.1588, 0.8031, 0.9587], ["O", 0.5237, 0.2179, 0.7334], ["N", 0.6788, 0.8742, 0.8731], ["O", 0.2555, 0.9669, 0.9044], ["O", 0.1053, 0.2734, 0.9638], ["O", 0.1257, 0.3485, 0.7332], ["O", 0.076, 0.0867, 0.7223], ["N", 0.1823, 0.6401, 0.9142], ["Si", 0.9759, 0.0157, 0.6954], ["N", 0.7694, 0.426, 0.6762], ["Al", 0.8937, 0.2569, 0.8911], ["O", 0.188, 0.5356, 0.7744], ["Al", 0.8873, 0.5601, 0.6482], ["O", 0.6524, 0.7879, 0.6303], ["O", 0.5492, 0.8788, 0.7836], ["N", 0.3258, 0.7004, 0.6343], ["Al", 0.0283, 0.5905, 0.8916], ["N", 0.7034, 0.1659, 0.7762], ["Al", 0.0944, 0.8532, 0.8847], ["O", 0.9884, 0.3297, 0.8084], ["Si", 0.4187, 0.2148, 0.7595], ["O", 0.0281, 0.0032, 0.6274], ["N", 0.0691, 0.7031, 0.6698], ["Si", 0.9998, 0.3308, 0.9514], ["Al", 0.1514, 0.4563, 0.7026], ["O", 0.9807, 0.7239, 0.91], ["O", 0.3207, 0.7754, 0.8239], ["N", 0.339, 0.6885, 0.9632], ["O", 0.9057, 0.6314, 0.7148], ["O", 0.6329, 0.4887, 0.7206], ["Si", 0.3132, 0.5099, 0.8631], ["O", 0.5138, 0.818, 0.9182], ["O", 0.4048, 0.6629, 0.8797], ["Al", 0.6514, 0.0276, 0.8791], ["Al", 0.5846, 0.3297, 0.6486], ["Al", 0.3799, 0.1306, 0.8175], ["O", 0.7027, 0.4726, 0.6258], ["O", 0.5001, 0.5227, 0.6319], ["Al", 0.9913, 0.7932, 0.9448], ["O", 0.6227, 0.1765, 0.8689], ["N", 0.0017, 0.928, 0.867], ["Si", 0.4931, 0.8213, 0.9516], ["Si", 0.9277, 0.4081, 0.8265], ["O", 0.0349, 0.9192, 0.7733], ["Al", 0.665, 0.1864, 0.7396], ["Al", 0.5116, 0.8061, 0.6457], ["Si", 0.1684, 0.2284, 0.7406], ["O", 0.4042, 0.3285, 0.9047], ["N", 0.2449, 0.1744, 0.8611], ["N", 0.3433, 0.2887, 0.7394], ["Al", 0.4339, 0.0871, 0.8838], ["N", 0.2174, 0.2998, 0.6317], ["Si", 0.6848, 0.0019, 0.7681], ["O", 0.1233, 0.1544, 0.9139], ["Al", 0.3593, 0.4181, 0.6565], ["Si", 0.9864, 0.0306, 0.7844], ["Si", 0.6253, 0.2133, 0.8], ["Si", 0.5693, 0.7475, 0.894], ["Al", 0.4015, 0.8797, 0.7955], ["O", 0.0317, 0.5713, 0.6263], ["N", 0.2363, 0.8035, 0.7715], ["O", 0.8407, 0.2262, 0.9636], ["O", 0.733, 0.1366, 0.9112], ["Si", 0.1111, 0.0323, 0.8415], ["O", 0.8163, 0.9672, 0.7029], ["O", 0.4347, 0.4825, 0.8523], ["N", 0.4312, 0.1835, 0.6246], ["O", 0.5751, 0.9786, 0.6286], ["N", 0.2063, 0.877, 0.63], ["Si", 0.1793, 0.7105, 0.6425], ["O", 0.8818, 0.7146, 0.6298], ["O", 0.0158, 0.9643, 0.9593], ["Al", 0.8599, 0.9658, 0.8617], ["O", 0.4916, 0.0558, 0.8144], ["O", 0.2138, 0.3831, 0.8844], ["Si", 0.1264, 0.1446, 0.6471], ["N", 0.7485, 0.331, 0.8243], ["O", 0.6312, 0.297, 0.959], ["O", 0.8614, 0.1269, 0.8669], ["O", 0.6177, 0.6526, 0.9109], ["O", 0.3008, 0.0569, 0.768], ["O", 0.2194, 0.0766, 0.6619], ["O", 0.2043, 0.5336, 0.8451], ["O", 0.0295, 0.1437, 0.6725], ["Si", 0.3315, 0.0465, 0.6451], ["O", 0.4644, 0.3441, 0.6741], ["Si", 0.074, 0.7131, 0.7071], ["Al", 0.4788, 0.2991, 0.9405], ["O", 0.2079, 0.9971, 0.8221], ["O", 0.455, 0.9377, 0.8807], ["Al", 0.3308, 0.0013, 0.9403], ["O", 0.5253, 0.4746, 0.9589], ["N", 0.3911, 0.1923, 0.8565], ["O", 0.9872, 0.0338, 0.8208], ["O", 0.7268, 0.6348, 0.6745], ["O", 0.0224, 0.5764, 0.8209], ["N", 0.1503, 0.733, 0.8667], ["Al", 0.3136, 0.7656, 0.8887], ["Al", 0.088, 0.3536, 0.7777], ["Al", 0.4916, 0.3807, 0.8688], ["N", 0.6423, 0.0103, 0.7331], ["O", 0.9715, 0.8849, 0.6808], ["Si", 0.1666, 0.9064, 0.7575], ["O", 0.0034, 0.341, 0.9187], ["N", 0.5051, 0.9833, 0.9586], ["O", 0.8186, 0.6859, 0.9599], ["Al", 0.6435, 0.1566, 0.9406], ["O", 0.5644, 0.8729, 0.6795], ["O", 0.8252, 0.9891, 0.7758], ["Si", 0.7583, 0.5506, 0.6988], ["Si", 0.1937, 0.6544, 0.7544], ["Si", 0.1751, 0.6644, 0.8362], ["O", 0.7213, 0.1357, 0.6805], ["O", 0.9957, 0.383, 0.6817], ["O", 0.6655, 0.4338, 0.8722]]}, "structure_after_r2scan": {"lattice_angstrom": [[9.567, 5.524, 0.0], [-9.567, 5.524, 0.0], [0.0, 0.0, 47.542]], "sites_fractional": [["Ga", 0.0094, 0.5118, 0.5889], ["Ga", 0.1789, 0.8503, 0.5891], ["Ga", 0.0078, 0.0064, 0.588], ["Ga", 0.1784, 0.3339, 0.5941], ["Ga", 0.3307, 0.6733, 0.5935], ["Ga", 0.348, 0.1787, 0.5894], ["Ga", 0.4981, 0.5046, 0.5916], ["Ga", 0.6686, 0.835, 0.5908], ["Ga", 0.5092, 0.0069, 0.5894], ["Ga", 0.6693, 0.3462, 0.5925], ["Ga", 0.8449, 0.6743, 0.5893], ["Ga", 0.8381, 0.1745, 0.5883], ["N", 0.1734, 0.6784, 0.5762], ["N", 0.3455, 0.0087, 0.5753], ["N", 0.175, 0.1713, 0.5759], ["N", 0.3337, 0.5076, 0.5785], ["N", 0.5028, 0.8354, 0.5774], ["N", 0.5092, 0.3486, 0.5758], ["N", 0.6726, 0.6701, 0.5781], ["N", 0.8355, 0.0036, 0.5777], ["N", 0.6722, 0.1779, 0.5772], ["N", 0.8398, 0.5046, 0.5767], ["N", 0.0074, 0.84, 0.5757], ["N", 0.0105, 0.341, 0.5791], ["Ga", 0.1687, 0.6688, 0.5355], ["Ga", 0.3348, 0.0011, 0.5349], ["Ga", 0.1686, 0.1682, 0.5354], ["Ga", 0.333, 0.501, 0.5368], ["Ga", 0.4992, 0.8325, 0.5361], ["Ga", 0.5014, 0.3355, 0.5355], ["Ga", 0.6667, 0.6661, 0.5361], ["Ga", 0.833, 0.9995, 0.5354], ["Ga", 0.6665, 0.1684, 0.5355], ["Ga", 0.8334, 0.4998, 0.5356], ["Ga", 0.0012, 0.8338, 0.5349], ["Ga", 0.003, 0.3351, 0.5361], ["N", 0.0, 0.5, 0.5221], ["N", 0.1667, 0.8333, 0.5221], ["N", 0.0, 0.0, 0.5221], ["N", 0.1667, 0.3333, 0.5221], ["N", 0.3333, 0.6667, 0.5221], ["N", 0.3333, 0.1667, 0.5221], ["N", 0.5, 0.5, 0.5221], ["N", 0.6667, 0.8333, 0.5221], ["N", 0.5, 0.0, 0.5221], ["N", 0.6667, 0.3333, 0.5221], ["N", 0.8333, 0.6667, 0.5221], ["N", 0.8333, 0.1667, 0.5221], ["Ga", 0.0, 0.5, 0.4809], ["Ga", 0.1667, 0.8333, 0.4809], ["Ga", 0.0, 0.0, 0.4809], ["Ga", 0.1667, 0.3333, 0.4809], ["Ga", 0.3333, 0.6667, 0.4809], ["Ga", 0.3333, 0.1667, 0.4809], ["Ga", 0.5, 0.5, 0.4809], ["Ga", 0.6667, 0.8333, 0.4809], ["Ga", 0.5, 0.0, 0.4809], ["Ga", 0.6667, 0.3333, 0.4809], ["Ga", 0.8333, 0.6667, 0.4809], ["Ga", 0.8333, 0.1667, 0.4809], ["N", 0.1667, 0.6667, 0.4674], ["N", 0.3333, 1.0, 0.4674], ["N", 0.1667, 0.1667, 0.4674], ["N", 0.3333, 0.5, 0.4674], ["N", 0.5, 0.8333, 0.4674], ["N", 0.5, 0.3333, 0.4674], ["N", 0.6667, 0.6667, 0.4674], ["N", 0.8333, 1.0, 0.4674], ["N", 0.6667, 0.1667, 0.4674], ["N", 0.8333, 0.5, 0.4674], ["N", 0.0, 0.8333, 0.4674], ["N", 1.0, 0.3333, 0.4674], ["Ga", 0.1667, 0.6667, 0.4263], ["Ga", 0.3333, 1.0, 0.4263], ["Ga", 0.1667, 0.1667, 0.4263], ["Ga", 0.3333, 0.5, 0.4263], ["Ga", 0.5, 0.8333, 0.4263], ["Ga", 0.5, 0.3333, 0.4263], ["Ga", 0.6667, 0.6667, 0.4263], ["Ga", 0.8333, 1.0, 0.4263], ["Ga", 0.6667, 0.1667, 0.4263], ["Ga", 0.8333, 0.5, 0.4263], ["Ga", 0.0, 0.8333, 0.4263], ["Ga", 1.0, 0.3333, 0.4263], ["N", 0.0, 0.5, 0.4128], ["N", 0.1667, 0.8333, 0.4128], ["N", 0.0, 0.0, 0.4128], ["N", 0.1667, 0.3333, 0.4128], ["N", 0.3333, 0.6667, 0.4128], ["N", 0.3333, 0.1667, 0.4128], ["N", 0.5, 0.5, 0.4128], ["N", 0.6667, 0.8333, 0.4128], ["N", 0.5, 0.0, 0.4128], ["N", 0.6667, 0.3333, 0.4128], ["N", 0.8333, 0.6667, 0.4128], ["N", 0.8333, 0.1667, 0.4128], ["Ga", 0.0, 0.5, 0.3716], ["Ga", 0.1667, 0.8333, 0.3716], ["Ga", 0.0, 0.0, 0.3716], ["Ga", 0.1667, 0.3333, 0.3716], ["Ga", 0.3333, 0.6667, 0.3716], ["Ga", 0.3333, 0.1667, 0.3716], ["Ga", 0.5, 0.5, 0.3716], ["Ga", 0.6667, 0.8333, 0.3716], ["Ga", 0.5, 0.0, 0.3716], ["Ga", 0.6667, 0.3333, 0.3716], ["Ga", 0.8333, 0.6667, 0.3716], ["Ga", 0.8333, 0.1667, 0.3716], ["N", 0.1667, 0.6667, 0.3582], ["N", 0.3333, 1.0, 0.3582], ["N", 0.1667, 0.1667, 0.3582], ["N", 0.3333, 0.5, 0.3582], ["N", 0.5, 0.8333, 0.3582], ["N", 0.5, 0.3333, 0.3582], ["N", 0.6667, 0.6667, 0.3582], ["N", 0.8333, 1.0, 0.3582], ["N", 0.6667, 0.1667, 0.3582], ["N", 0.8333, 0.5, 0.3582], ["N", 0.0, 0.8333, 0.3582], ["N", 1.0, 0.3333, 0.3582], ["H", 0.3333, 1.0, 0.3367], ["H", 0.1667, 0.1667, 0.3367], ["H", 0.3333, 0.5, 0.3367], ["H", 0.5, 0.8333, 0.3367], ["H", 0.6667, 0.6667, 0.3367], ["H", 0.6667, 0.1667, 0.3367], ["H", 0.8333, 0.5, 0.3367], ["H", 0.0, 0.8333, 0.3367], ["H", 1.0, 0.3333, 0.3367], ["Ga", 0.9988, 0.4977, 0.0032], ["Ga", 0.1621, 0.8256, 0.9992], ["Ga", 0.9918, 0.9861, 0.9998], ["Ga", 0.1578, 0.3242, 0.0028], ["Ga", 0.329, 0.6625, 0.0015], ["Ga", 0.3259, 0.1583, 0.9985], ["Ga", 0.4931, 0.4873, 0.9986], ["Ga", 0.6577, 0.8251, 0.002], ["Ga", 0.4939, 0.9945, 0.9995], ["Ga", 0.6573, 0.3244, 0.9975], ["Ga", 0.824, 0.6605, 0.9996], ["Ga", 0.8263, 0.1658, 0.0014], ["N", 0.163, 0.663, 0.0148], ["N", 0.327, 0.9936, 0.0126], ["N", 0.1581, 0.1563, 0.0129], ["N", 0.3288, 0.492, 0.0121], ["N", 0.4959, 0.8305, 0.0146], ["N", 0.4931, 0.3244, 0.0126], ["N", 0.6576, 0.6571, 0.0129], ["N", 0.8283, 0.9956, 0.0112], ["N", 0.6589, 0.162, 0.0132], ["N", 0.826, 0.4931, 0.0108], ["N", 0.9931, 0.823, 0.013], ["N", 0.9947, 0.3292, 0.015], ["Ga", 0.1668, 0.6674, 0.0556], ["Ga", 0.3327, 0.9994, 0.0543], ["Ga", 0.1662, 0.1648, 0.0548], ["Ga", 0.3338, 0.4995, 0.0546], ["Ga", 0.4995, 0.8339, 0.0554], ["Ga", 0.4991, 0.332, 0.0542], ["Ga", 0.6654, 0.6649, 0.0548], ["Ga", 0.8333, 0.9997, 0.0546], ["Ga", 0.6649, 0.1662, 0.0546], ["Ga", 0.8314, 0.4988, 0.0543], ["Ga", 0.9996, 0.8319, 0.0547], ["Ga", 0.9994, 0.3328, 0.056], ["N", 0.0, 0.5, 0.0681], ["N", 0.1667, 0.8333, 0.0681], ["N", 0.0, 0.0, 0.0681], ["N", 0.1667, 0.3333, 0.0681], ["N", 0.3333, 0.6667, 0.0681], ["N", 0.3333, 0.1667, 0.0681], ["N", 0.5, 0.5, 0.0681], ["N", 0.6667, 0.8333, 0.0681], ["N", 0.5, 0.0, 0.0681], ["N", 0.6667, 0.3333, 0.0681], ["N", 0.8333, 0.6667, 0.0681], ["N", 0.8333, 0.1667, 0.0681], ["Ga", 0.0, 0.5, 0.1093], ["Ga", 0.1667, 0.8333, 0.1093], ["Ga", 0.0, 0.0, 0.1093], ["Ga", 0.1667, 0.3333, 0.1093], ["Ga", 0.3333, 0.6667, 0.1093], ["Ga", 0.3333, 0.1667, 0.1093], ["Ga", 0.5, 0.5, 0.1093], ["Ga", 0.6667, 0.8333, 0.1093], ["Ga", 0.5, 0.0, 0.1093], ["Ga", 0.6667, 0.3333, 0.1093], ["Ga", 0.8333, 0.6667, 0.1093], ["Ga", 0.8333, 0.1667, 0.1093], ["N", 0.1667, 0.6667, 0.1227], ["N", 0.3333, 1.0, 0.1227], ["N", 0.1667, 0.1667, 0.1227], ["N", 0.3333, 0.5, 0.1227], ["N", 0.5, 0.8333, 0.1227], ["N", 0.5, 0.3333, 0.1227], ["N", 0.6667, 0.6667, 0.1227], ["N", 0.8333, 1.0, 0.1227], ["N", 0.6667, 0.1667, 0.1227], ["N", 0.8333, 0.5, 0.1227], ["N", 0.0, 0.8333, 0.1227], ["N", 1.0, 0.3333, 0.1227], ["Ga", 0.1667, 0.6667, 0.1639], ["Ga", 0.3333, 1.0, 0.1639], ["Ga", 0.1667, 0.1667, 0.1639], ["Ga", 0.3333, 0.5, 0.1639], ["Ga", 0.5, 0.8333, 0.1639], ["Ga", 0.5, 0.3333, 0.1639], ["Ga", 0.6667, 0.6667, 0.1639], ["Ga", 0.8333, 1.0, 0.1639], ["Ga", 0.6667, 0.1667, 0.1639], ["Ga", 0.8333, 0.5, 0.1639], ["Ga", 0.0, 0.8333, 0.1639], ["Ga", 1.0, 0.3333, 0.1639], ["N", 0.0, 0.5, 0.1773], ["N", 0.1667, 0.8333, 0.1773], ["N", 0.0, 0.0, 0.1773], ["N", 0.1667, 0.3333, 0.1773], ["N", 0.3333, 0.6667, 0.1773], ["N", 0.3333, 0.1667, 0.1773], ["N", 0.5, 0.5, 0.1773], ["N", 0.6667, 0.8333, 0.1773], ["N", 0.5, 0.0, 0.1773], ["N", 0.6667, 0.3333, 0.1773], ["N", 0.8333, 0.6667, 0.1773], ["N", 0.8333, 0.1667, 0.1773], ["Ga", 0.0, 0.5, 0.2185], ["Ga", 0.1667, 0.8333, 0.2185], ["Ga", 0.0, 0.0, 0.2185], ["Ga", 0.1667, 0.3333, 0.2185], ["Ga", 0.3333, 0.6667, 0.2185], ["Ga", 0.3333, 0.1667, 0.2185], ["Ga", 0.5, 0.5, 0.2185], ["Ga", 0.6667, 0.8333, 0.2185], ["Ga", 0.5, 0.0, 0.2185], ["Ga", 0.6667, 0.3333, 0.2185], ["Ga", 0.8333, 0.6667, 0.2185], ["Ga", 0.8333, 0.1667, 0.2185], ["N", 0.1667, 0.6667, 0.232], ["N", 0.3333, 1.0, 0.232], ["N", 0.1667, 0.1667, 0.232], ["N", 0.3333, 0.5, 0.232], ["N", 0.5, 0.8333, 0.232], ["N", 0.5, 0.3333, 0.232], ["N", 0.6667, 0.6667, 0.232], ["N", 0.8333, 1.0, 0.232], ["N", 0.6667, 0.1667, 0.232], ["N", 0.8333, 0.5, 0.232], ["N", 0.0, 0.8333, 0.232], ["N", 1.0, 0.3333, 0.232], ["H", 0.3333, 1.0, 0.2534], ["H", 0.1667, 0.1667, 0.2534], ["H", 0.3333, 0.5, 0.2534], ["H", 0.5, 0.8333, 0.2534], ["H", 0.6667, 0.6667, 0.2534], ["H", 0.6667, 0.1667, 0.2534], ["H", 0.8333, 0.5, 0.2534], ["H", 0.0, 0.8333, 0.2534], ["H", 1.0, 0.3333, 0.2534], ["Si", 0.2256, 0.256, 0.8916], ["Al", 0.0282, 0.8621, 0.6507], ["O", 0.7926, 0.3124, 0.7231], ["Si", 0.6641, 0.9838, 0.7011], ["N", 0.1372, 0.6196, 0.721], ["N", 0.4876, 0.2693, 0.7909], ["Al", 0.4611, 0.3463, 0.7121], ["Si", 0.5951, 0.101, 0.6523], ["N", 0.0894, 0.1999, 0.7748], ["O", 0.6104, 0.7854, 0.9624], ["N", 0.8897, 0.4142, 0.8695], ["N", 0.1281, 0.8708, 0.7238], ["O", 0.2778, 0.472, 0.6845], ["Si", 0.8231, 0.3305, 0.6905], ["Al", 0.1342, 0.1384, 0.9484], ["O", 0.0504, 0.4982, 0.9629], ["Al", 0.6744, 0.6478, 0.6402], ["Si", 0.1797, 0.6624, 0.9474], ["N", 0.3065, 0.1539, 0.9577], ["O", 0.4797, 0.1528, 0.9191], ["O", 0.442, 0.0545, 0.6667], ["Al", 0.6392, 0.6478, 0.9452], ["Si", 0.714, 0.3445, 0.8591], ["O", 0.669, 0.2465, 0.6354], ["N", 0.1496, 0.8024, 0.9581], ["O", 0.5043, 0.2199, 0.7331], ["N", 0.6654, 0.876, 0.8711], ["O", 0.2417, 0.9677, 0.9036], ["O", 0.0997, 0.2769, 0.9629], ["O", 0.1071, 0.3518, 0.7344], ["O", 0.0601, 0.0936, 0.7215], ["N", 0.172, 0.6415, 0.9132], ["Si", 0.9597, 0.0185, 0.6949], ["N", 0.753, 0.4256, 0.6759], ["Al", 0.88, 0.2598, 0.8902], ["O", 0.1794, 0.5426, 0.7743], ["Al", 0.8769, 0.5666, 0.6491], ["O", 0.6414, 0.7889, 0.6299], ["O", 0.5317, 0.8807, 0.7833], ["N", 0.3158, 0.7037, 0.634], ["Al", 0.0152, 0.592, 0.8911], ["N", 0.683, 0.1667, 0.7758], ["Al", 0.079, 0.8548, 0.8839], ["O", 0.9691, 0.3343, 0.8052], ["Si", 0.4, 0.2179, 0.7593], ["O", 0.0207, 0.0059, 0.6269], ["N", 0.0574, 0.7072, 0.6701], ["Si", 0.9923, 0.3321, 0.9506], ["Al", 0.1365, 0.4618, 0.7035], ["O", 0.9681, 0.724, 0.9095], ["O", 0.308, 0.7764, 0.8244], ["N", 0.3315, 0.69, 0.9623], ["O", 0.8912, 0.628, 0.7147], ["O", 0.6174, 0.4907, 0.7205], ["Si", 0.2989, 0.512, 0.8626], ["O", 0.5061, 0.8215, 0.9173], ["O", 0.3922, 0.6655, 0.8789], ["Al", 0.6398, 0.03, 0.8777], ["Al", 0.5718, 0.3363, 0.6489], ["Al", 0.36, 0.1306, 0.8164], ["O", 0.6916, 0.4792, 0.6258], ["O", 0.4883, 0.524, 0.6321], ["Al", 0.9821, 0.7942, 0.9443], ["O", 0.6094, 0.1795, 0.868], ["N", 0.9846, 0.9286, 0.8665], ["Si", 0.4859, 0.8227, 0.9506], ["Si", 0.9107, 0.4116, 0.824], ["O", 0.0162, 0.9221, 0.7735], ["Al", 0.6445, 0.187, 0.7394], ["Al", 0.5015, 0.8095, 0.6456], ["Si", 0.1516, 0.2299, 0.7409], ["O", 0.392, 0.3296, 0.9039], ["N", 0.23, 0.1751, 0.8609], ["N", 0.3264, 0.2933, 0.7391], ["Al", 0.4215, 0.0896, 0.8826], ["N", 0.2068, 0.3016, 0.6317], ["Si", 0.6664, 0.0041, 0.7677], ["O", 0.1117, 0.1565, 0.9137], ["Al", 0.3451, 0.4212, 0.657], ["Si", 0.9688, 0.0338, 0.7842], ["Si", 0.6065, 0.2149, 0.7996], ["Si", 0.5587, 0.751, 0.8926], ["Al", 0.3847, 0.8814, 0.7958], ["O", 0.0215, 0.576, 0.6265], ["N", 0.2216, 0.8087, 0.7722], ["O", 0.8356, 0.2269, 0.9633], ["O", 0.7203, 0.138, 0.9103], ["Si", 0.0941, 0.0344, 0.8413], ["O", 0.8015, 0.9734, 0.7027], ["O", 0.4174, 0.482, 0.8511], ["N", 0.4178, 0.1885, 0.6252], ["O", 0.5636, 0.9816, 0.6284], ["N", 0.1978, 0.8807, 0.6302], ["Si", 0.1685, 0.7132, 0.6429], ["O", 0.8734, 0.7197, 0.6298], ["O", 0.0092, 0.9649, 0.9588], ["Al", 0.8457, 0.9699, 0.8589], ["O", 0.4739, 0.0582, 0.814], ["O", 0.2022, 0.3864, 0.8843], ["Si", 0.1144, 0.1461, 0.647], ["N", 0.7325, 0.3348, 0.8236], ["O", 0.6217, 0.2956, 0.9581], ["O", 0.8461, 0.1303, 0.8657], ["O", 0.6069, 0.6558, 0.9097], ["O", 0.2812, 0.0613, 0.768], ["O", 0.2047, 0.0757, 0.6624], ["O", 0.1872, 0.5335, 0.8449], ["O", 0.0135, 0.1448, 0.6714], ["Si", 0.3199, 0.0505, 0.6454], ["O", 0.4496, 0.347, 0.6743], ["Si", 0.0612, 0.7193, 0.7079], ["Al", 0.4691, 0.3003, 0.9396], ["O", 0.1883, 0.9982, 0.8216], ["O", 0.4417, 0.9399, 0.8799], ["Al", 0.3184, 0.0019, 0.9392], ["O", 0.5185, 0.4753, 0.9578], ["N", 0.3749, 0.192, 0.8556], ["O", 0.9664, 0.0356, 0.8212], ["O", 0.7158, 0.6349, 0.6742], ["O", 0.0077, 0.58, 0.82], ["N", 0.1342, 0.7345, 0.8661], ["Al", 0.2996, 0.7683, 0.8873], ["Al", 0.0749, 0.3596, 0.7753], ["Al", 0.4762, 0.3812, 0.8674], ["N", 0.6235, 0.0124, 0.7326], ["O", 0.9523, 0.8873, 0.6799], ["Si", 0.1491, 0.9079, 0.7573], ["O", 0.9904, 0.3423, 0.9179], ["N", 0.498, 0.9838, 0.958], ["O", 0.8094, 0.6869, 0.959], ["Al", 0.6301, 0.1549, 0.9394], ["O", 0.5505, 0.8745, 0.6793], ["O", 0.8083, 0.9939, 0.7753], ["Si", 0.7437, 0.5507, 0.699], ["Si", 0.1821, 0.6616, 0.7548], ["Si", 0.1598, 0.6653, 0.8358], ["O", 0.708, 0.1398, 0.6795], ["O", 0.9812, 0.3859, 0.6824], ["O", 0.6495, 0.4352, 0.8713]]}, "definitions": "The barrier for holes is the channel's valence edge less the insulator's, and that for electrons is the insulator's conduction edge less the channel's. By our own rule, the glass's valence edge passes over one filled level for every 20 anions, which in oxides usually puts it 0.2 to 0.7 eV under the highest, and with nitrogen can put it further. Its conduction edge passes over up to as many empty levels that are spread over fewer than ten atoms.", "run_times": ["r²SCAN and HSE06 on the channel's crystal (4 atoms): 11 s on 16 vCPUs (Intel Xeon).", "melt, quench and vibrations of the glass with PET-MAD, 6 runs (126 atoms): 1,967 to 2,327 s each on 4 vCPUs (Intel Xeon).", "r²SCAN relaxation of the glass in the DFT code, 6 runs (126 atoms): 115 to 253 s each on 16 vCPUs (AMD EPYC, Intel Xeon).", "levels of the glass in the DFT code, once with HSE06 and twice with dielectric-dependent PBE0, 6 runs (126 atoms): 173 to 290 s each on 16 vCPUs (AMD EPYC, Intel Xeon).", "melt and quench of the insulator on the channel with PET-MAD, 10 runs (307 atoms): 826 to 2,222 s each on 16 vCPUs (AMD EPYC, Intel Xeon).", "r²SCAN relaxation of the stack in the DFT code, 10 runs (397 atoms): 378 to 1,148 s each on 16 vCPUs (Intel Xeon)."]}